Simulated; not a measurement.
{"formula": "NaMgPuCl6", "space_group": "P-31c", "property": "relaxed structure and formation energy", "method": {"name": "r²SCAN+rVV10", "program": "dft", "known_error": "On compounds of Pa to Cm in our tests, with or without rVV10, it missed over 50 measured formation enthalpies by 0.07 to 0.08 eV per atom and 147 volumes by 2.2% on average."}, "notes": ["A learned potential took the relaxation's first steps, and DFT finished it. No distortion of lower symmetry was looked for, except any that an order of spins or orbitals brings, so the crystal may be unstable against one.", "The values with spin–orbit coupling rest on a further run, with no atom moved and the spins started along c. All the others leave it out. With Pa to Cm we haven't tested the coupling's effect on the formation energy against measurement, and it can differ much between functionals and between programs.", "The hull is built from a list of measured and predicted phases of these elements, in the same method. Most of those were relaxed by a learned potential and then loosely by DFT, which in a few left the potential's cell as it was.", "In our tests the cohesive energies of Th to Cm missed by up to 1 eV per atom.", "The density takes Pu's mass number as 244.", "The formation energy is relative to bcc Na, hcp Mg, distorted δ-Pu (not its usual form, antiferromagnetic in r²SCAN+rVV10, unlike the real metal) and Cl₂ molecules.", "Our list of phases has no other structure of this formula, so none was compared.", "A partly filled 5f shell has several states in r²SCAN, and a calculation can end in one that is up to 0.1 eV per atom above the lowest, with another gap and another ranking of the magnetic orders.", "The moments on plutonium are the spins alone, without the orbital moment, which opposes the spin and is usually as large or larger. The real moments on plutonium, and their order, may be quite different, or they may vanish. With five 5f electrons plutonium's real moment is about 1 μB at most, and with six it is zero, so a larger spin here doesn't mean a larger real moment.", "Plutonium has no stable isotope, so this crystal is radioactive.", "With spin–orbit coupling a gap in r²SCAN+rVV10 is usually too narrow, so it needn't be nearer the real one than the gap without.", "r²SCAN+rVV10 can choose the wrong magnetic order, or give one to a crystal that really has none."], "caution": "Some of these results are doubtful; see the notes after them.", "structure": {"cell": {"a": 6.713, "c": 11.882}, "sites": [["Na", "2b", 0, 0, 0], ["Mg", "2c", "1/3", "2/3", 0.25], ["Pu", "2d", "2/3", "1/3", 0.25], ["Cl", "12i", 0.0254, 0.3627, 0.1293]], "relaxed_in": "r²SCAN+rVV10", "before_relaxation": {"source": "a calculated one from the Alexandria database", "space_group": "P-31c", "cell": {"a": 6.807, "c": 12.399}, "sites": [["Na", "2b", 0, 0, 0], ["Mg", "2c", "1/3", "2/3", 0.25], ["Pu", "2d", "2/3", "1/3", 0.25], ["Cl", "12i", 0.0227, 0.3656, 0.1338]]}}, "values": {"formation_energy_eV_per_atom": -2.3, "energy_above_hull_meV_per_atom": 38, "cohesive_energy_eV_per_atom": 3.91, "band_gap_eV": 1.12, "gap_is_direct": true, "least_direct_gap_eV": 1.12, "density_g_per_cm3": 3.61, "volume_Å3_per_atom": 25.76, "magnetic_order": "ferromagnetic", "kind_of_order_is_decided_in_this_method": false, "net_moment_μB_per_formula_unit": 5.0, "formation_energy_with_spin_orbit_eV_per_atom": -2.288, "band_gap_with_spin_orbit_eV": 0.98, "dimensions_of_bonding": 3, "is_polar": false, "nearest_neighbours_Å": {"Mg–Cl": 2.51, "Pu–Cl": 2.72, "Na–Cl": 2.81}, "neighbours": {"Na": "6 Cl at 2.81 Å [NaCl₆ octahedron]", "Mg": "6 Cl at 2.51 Å [MgCl₆ octahedron]", "Pu": "6 Cl at 2.72 Å [PuCl₆ octahedron, angles 80 to 95°]", "Cl": "1 Mg at 2.51 Å, 1 Pu at 2.72 Å and 1 Na at 2.81 Å"}, "shortest_distances_of_other_pairs_Å": {"Mg–Pu": 3.88}, "lowest_mixture_of_other_formulas": [{"formula": "PuCl3", "space_group": "P6_3/m", "share_of_atoms": 0.444, "formation_energy_eV_per_atom": -2.514, "structure_is_from": "the Materials Project"}, {"formula": "MgCl2", "space_group": "R-3m", "share_of_atoms": 0.278, "formation_energy_eV_per_atom": -2.229, "structure_is_from": "the Materials Project"}, {"formula": "Na6MgCl8", "space_group": "Fm-3m", "share_of_atoms": 0.278, "formation_energy_eV_per_atom": -2.165, "structure_is_from": "the Materials Project"}], "energy_above_that_mixture_meV_per_atom": 38}, "notes_on_the_results": {"notes": ["The lowest orders that were compared lie within 1 meV per magnetic atom of each other, so in this method the crystal would order only below about 10 K, if at all, unless other pairs of spins couple more strongly.", "Through its 6 Cl, Na shares corners with 6 Mg and 6 Pu. Through its 6 Cl, Mg shares edges with 3 Pu, and corners with 6 Na. Through its 6 Cl, Pu shares edges with 3 Mg, and corners with 6 Na.", "The magnetic order is undecided, since the lowest states are too close to rank with confidence.", "A distortion to a lower symmetry strains the crystal by up to 0.4% and shifts atoms by up to 0.01 Å, which is averaged out in the structure that is given.", "The band gap is direct, at L. Both edges of the gap belong to the majority spin. The conduction bands are as low at M, to within 0.01 eV. r²SCAN puts the filled 5f levels of plutonium too high and the empty ones too low, so the real gap may be much wider than r²SCAN's, as it was by 1.5 to 2 eV in our tests of three dioxides."]}, "run_times": {"relaxation_and_ground_state": ["The learned potential PET-OMat, first guess at the structure, which DFT may not use (18 atoms): 9 s on 4 vCPUs (AMD EPYC).", "r²SCAN+rVV10 single point (18 atoms, 32 k-points, spin-polarised): 2.2 min on 4 vCPUs (Intel Xeon).", "r²SCAN+rVV10 single point, 23 runs (spin-polarised): from 25 s (18 atoms, 75 k-points, light settings) to 12 min (36 atoms, 54 k-points) on 16 vCPUs, summing to 46 min.", "r²SCAN+rVV10 relaxation, 3 runs (spin-polarised): from 4.4 min (18 atoms, 24 k-points, 8 steps) to 11 min (36 atoms, 12 k-points, 7 steps) on 16 vCPUs (Intel Xeon), summing to 20 min.", "r²SCAN+rVV10 single point with band energies, 3 runs (18 atoms, spin-polarised): from 71 s (18 k-points, bands at 16 k-points) to 3.0 min (108 k-points, bands at 56 k-points) on 16 vCPUs (Intel Xeon), summing to 7.0 min.", "r²SCAN+rVV10+SOC single point with band energies, 2 runs (18 atoms, 18 k-points): 5.4 min (bands at 16 k-points) and 55 min (with a search for the band edges over many further k-points) on 16 vCPUs (Intel Xeon).", "Together these used 36 vCPU-hours."]}}